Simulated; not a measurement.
{"formula": "Tl2HgPuCl6", "space_group": "R3", "property": "magnetic ground state among collinear orders", "method": {"name": "r²SCAN+U (U = 1 eV on Pu)", "program": "dft", "known_error": "Our tests don't give its error for the magnetic order of a compound of Np or Pu, and it can choose the wrong order, or give one to a crystal that really has none."}, "notes": ["The moments are spins alone, and a site's is that within a sphere whose radius is about 0.4 of its atom's shortest bond.", "The values with spin–orbit coupling rest on a further run, with no atom moved and the spins started along c. All the others leave it out. A small change in an actinide's spin doesn't show that the coupling matters little.", "The moments on plutonium are the spins alone, without the orbital moment, which opposes the spin and is usually as large or larger. The real moments on plutonium, and their order, may be quite different, or they may vanish."], "caution": "Some of these results are doubtful; see the notes after them.", "structure": {"cell": {"a": 7.553, "c": 22.932}, "sites": [["Tl", "3a", 0, 0, 0], ["Tl", "3a", 0, 0, 0.4673], ["Hg", "3a", 0, 0, 0.1533], ["Pu", "3a", 0, 0, 0.6462], ["Cl", "9b", 0.0708, 0.7679, 0.5769], ["Cl", "9b", 0.0875, 0.3625, 0.3797]], "relaxed_in": "r²SCAN+U (U = 1 eV on Pu)", "starting_structure": "a calculated one from the Alexandria database"}, "values": {"magnetic_order": "ferromagnetic", "kind_of_order_is_decided_in_this_method": false, "net_moment_μB_per_formula_unit": 4.0, "magnetisation_T": 0.12, "site_moments_μB": {"Pu": 3.88}, "with_spin_orbit": {"sizes_of_spin_moments_μB": {"Pu": 3.69}, "net_spin_moment_μB_per_formula_unit": 3.84}, "without_it_on_the_same_k_points": {"sizes_of_spin_moments_μB": {"Pu": 3.88}, "net_spin_moment_μB_per_formula_unit": 4.0}, "list_of_orders": [{"order": "spins opposed in none of the Pu–Pu pairs at 7.55 Å and all at 8.80 Å", "energy_meV_per_magnetic_atom": 0.0}, {"order": "parallel spins", "energy_meV_per_magnetic_atom": 0}, {"order": "spins opposed in none of the Pu–Pu pairs at 7.55 Å and half at 8.80 Å", "energy_meV_per_magnetic_atom": 0.0}, {"order": "spins opposed in 1/3 of the Pu–Pu pairs at 7.55 Å and 5/6 at 8.80 Å", "energy_meV_per_magnetic_atom": 0.1}]}, "ground_state": {"method": "r²SCAN+U", "program": "dft", "energy_above_hull_meV_per_atom": 153}, "notes_on_the_results": {"notes": ["By their coarse meshes of k-points, the list's energies can be several meV off.", "The crystal's relaxation moved far from the starting structure.", "The magnetic order is undecided, since the lowest states are too close to rank with confidence. One of them has opposed spins and no net moment, and the values are for another. The spins lie 7.6 Å or more apart and hardly couple, so they would be paramagnetic at all but the lowest temperatures.", "This is the lowest state found from seven collinear starts. The list's distances and energies, per Pu, are from rougher runs with fewer k-points, on the structure relaxed from parallel spins. With the full k-points, and relaxed only where that promised a gain, the best other state lies within 0.1 meV per Pu of it. The list leaves out further states, from +0.1 up.", "The electrons with a U may settle in several states, and this is the lowest that a search found in this cell."]}}